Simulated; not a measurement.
{"formula": "AgZn", "space_group": "I4_1/amd", "property": "plasma frequency and Fermi velocity", "method": {"name": "r²SCAN", "program": "The DFT code and BoltzTraP2 26.3.1", "known_error": "In our tests on 28 metals, its plasma frequencies missed the measured ones by 13% in the median and were mostly too high, most of all in the magnets Fe and FeSn, at 1.7 and 2.6 times the measured."}, "notes": ["BoltzTraP2 interpolated the bands from 301 irreducible k-points. The sums over the Fermi surface are at 300 K, without spin–orbit coupling. The plasma frequency is Drude's, unscreened. All electrons are taken to have one mean free path λ, which isn't calculated. Correlations that make electrons heavier are left out."], "values": {"plasma_frequency_eV": 8.3, "rms_fermi_velocity_1e5_m_per_s": 14.1, "resistivity_times_mean_free_path_1e-16_ohm_m2": 10.6, "lowest_plasma_frequency_eV": 6.06, "highest_plasma_frequency_eV": 9.21, "resistivity_times_mean_free_path_along_best_axis_1e-16_ohm_m2": 8.97, "resistivity_times_mean_free_path_along_worst_axis_1e-16_ohm_m2": 16.6}, "structure": {"origin_choice": 2, "cell": {"a": 3.843, "c": 8.448}, "sites": [["Ag", "4a", 0, 0.75, 0.125], ["Zn", "4b", 0, 0.25, 0.375]], "relaxed_in": "r²SCAN", "starting_structure": "a calculated one from the Alexandria database"}, "ground_state": {"method": "r²SCAN", "program": "dft", "energy_above_hull_meV_per_atom": 17, "magnetic_order": "none"}, "notes_on_the_results": {"notes": ["The plasma frequency is 9.21 eV in the ab plane and 6.06 along c, with a root mean square of 8.30. On their own k-mesh, these sums have 0.21 states per eV and atom at the Fermi level.", "The resistivity times λ is 8.97 × 10⁻¹⁶ Ω m² in the ab plane and 16.6 along c, with a harmonic mean of 10.6.", "The remaining notes are on the crystal's structure and ground state.", "Another structure of this formula, one from the Materials Project in space group Pm, lies 8 meV per atom below the crystal."]}, "run_times": {"this_property": ["r²SCAN single point with band energies, 3 runs (4 atoms, 800 k-points): from 9 s (bands at 114 k-points) to 14 s (bands at 301 k-points) on 4 vCPUs (Intel Xeon), summing to 35 s.", "BoltzTraP2, band interpolation and Boltzmann transport, 2 runs (4 atoms, 3 bands): 7 s (114 irreducible k-points) and 10 s (301 irreducible k-points) on 4 vCPUs (Intel Xeon).", "Together these used 3.5 vCPU-minutes."]}}